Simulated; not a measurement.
{"formula": "TiMn2C", "space_group": "P4/nmm", "property": "plasma frequency and Fermi velocity", "method": {"name": "r²SCAN", "program": "The DFT code and BoltzTraP2 26.3.1", "known_error": "In our tests on 28 metals, its plasma frequencies missed the measured ones by 13% in the median and were mostly too high, most of all in the magnets Fe and FeSn, at 1.7 and 2.6 times the measured."}, "notes": ["BoltzTraP2 interpolated the bands from 1265 irreducible k-points. The sums over the Fermi surface are at 300 K, without spin–orbit coupling. The plasma frequency is Drude's, unscreened. All electrons are taken to have one mean free path λ, which isn't calculated. Correlations that make electrons heavier are left out.", "These are the figures of the magnetic order that is given, and can change much with that order.", "The remaining notes are on the crystal's structure and ground state.", "r²SCAN can give a metal moments that are too large, or that the real one lacks, and can choose the wrong order.", "r²SCAN's large moments on Mn made several metals' volumes over 5% too large in our tests."], "structure": {"origin_choice": 2, "cell": {"a": 3.069, "c": 10.261}, "sites": [["Ti", "2c", 0.25, 0.25, 0.099], ["Mn", "2c", 0.25, 0.25, 0.4226], ["Mn", "2c", 0.25, 0.25, 0.7021], ["C", "2c", 0.25, 0.25, 0.8942]], "relaxed_in": "r²SCAN", "starting_structure": "a calculated one from the Alexandria database"}, "values": {"plasma_frequency_eV": 3.96, "rms_fermi_velocity_1e5_m_per_s": 4.27, "resistivity_times_mean_free_path_1e-16_ohm_m2": 14.0, "lowest_plasma_frequency_eV": 0.92, "highest_plasma_frequency_eV": 4.81, "resistivity_times_mean_free_path_along_best_axis_1e-16_ohm_m2": 9.54, "resistivity_times_mean_free_path_along_worst_axis_1e-16_ohm_m2": 243, "spin_polarisation_of_current_percent": 9}, "ground_state": {"method": "r²SCAN", "program": "dft", "energy_above_hull_meV_per_atom": 16, "magnetic_order": "ferrimagnetic", "kind_of_order_is_decided_in_this_method": false}, "notes_on_the_results": {"notes": ["The plasma frequency is 4.81 eV in the ab plane and 0.92 along c, with a root mean square of 3.96.", "The resistivity times λ is 9.54 × 10⁻¹⁶ Ω m² in the ab plane and 243 along c, with a harmonic mean of 14.0.", "The mean plasma frequency is 2.92 eV for the majority spin and 2.68 eV for the minority spin, which add in squares. In these sums the two spins have 0.19 and 0.21 states per eV and atom, with root-mean-square velocities of 4.54 and 4.00 × 10⁵ m/s. With one relaxation time, the current's spin polarisation is 9%, in favour of the majority spin."]}, "run_times": {"this_property": ["r²SCAN single point with band energies, 8 runs (8 atoms, 864 k-points, spin-polarised): from 10 s (bands at 320 k-points) to 19 s (bands at 632 k-points) on 16 vCPUs (AMD EPYC), summing to 2.0 min.", "BoltzTraP2, band interpolation and Boltzmann transport, 4 runs (8 atoms, 10 bands): from 7 s (207 irreducible k-points) to 22 s (1,265 irreducible k-points) on 4 vCPUs (AMD EPYC), summing to 48 s.", "Together these used 35 vCPU-minutes."]}}